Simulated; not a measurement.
{"title": "On LiF(100), BCl₃ hands one Cl to one Li atom, and leaves with one of the surface's halogen atoms", "sort": "barrier of a ligand exchange", "process": "A model of a step in thermal atomic layer etching. Materials and reagents are varied systematically, so this pair needn't be a known or workable etch.", "equation": "F* + BCl₃ → Cl* + BFCl₂", "notation": "A star marks what is bound to the surface. Each gas is the one written molecule, though some would condense or form dimers, as those of Al and Ga do strongly.", "surface": "LiF(100). The reacting atom is one of the top Li atoms, chosen for its low coordination. It starts with 5 F as neighbours, of which no F is terminal. Only paths that hand the ligand to that atom were searched.", "series": [{"series": "On fluorides and fluorinated surfaces, BCl₃ hands one Cl to a metal atom, and leaves with one of the surface's halogen atoms", "what_changes": "the surface", "here": "LiF(100)"}, {"series": "On LiF(100), a reagent hands one Cl to one Li atom, and leaves with one of the surface's halogen atoms", "what_changes": "the reagent", "here": "BCl₃"}, {"series": "On LiF(100), MCl₃ hands one Cl to one Li atom, and leaves with one of the surface's halogen atoms", "what_changes": "the central atom M", "here": "B"}, {"series": "On LiF(100), a compound of B hands one Cl to one Li atom, and leaves with one of the surface's halogen atoms", "what_changes": "the ligands that stay", "here": "BCl₃"}, {"series": "On LiF(100), BL₃ hands one L to one Li atom, and leaves with one of the surface's halogen atoms", "what_changes": "the ligand L", "here": "Cl"}], "method": {"slab": "The slab was cut from the crystal, at r²SCAN+rVV10's lattice, as a stoichiometric and nonpolar one whose ending the learned potential PET-MAD chose. Both its sides were relaxed in r²SCAN+rVV10 before its lowest atoms were held. For this record DFT relaxed all but the 60 held atoms of the slab's 150 (Li₇₅F₇₅), in a periodic cell of 11.58 by 11.58 Å at 118° (1.18 nm²) that is 25 Å high.", "dft": "Plane-wave PAW DFT, with a cutoff of 570 eV (around which the plane waves fade out), the Γ point alone, Gaussian smearing of 0.02 eV and a dipole correction. Each gas is one molecule in a box, at the same cutoff. Structures were converged on r²SCAN+rVV10's own forces, to 0.03 eV/Å unless a doubt says otherwise, by our optimiser, in which a learned potential only chooses the next point. Each energy is then a single point with a search for lower electronic states, magnetic ones included. The values in HSE06-D3(BJ), rev-vdW-DF2, RPBE and ωB97M-V are such single points on r²SCAN+rVV10's structures, and not those methods' own minima or saddles. RPBE has no dispersion term, so can put a state that dispersion binds, as it does a large adsorbed molecule, far too high.", "search": "Paths were searched with the potential PET-MAD (PET-MAD-S 1.6, learned from r²SCAN without spin), with D3(BJ) added. From 48 choices of reacting atoms it relaxed 252 poses with the bonds half made, tried to climb from 24 of them to saddles, and drove the bonds from 20 other starts, and found 26 paths, repeats included. The choices were of these sorts: B goes to a bridging F of the same Li atom; B goes to a bridging F that isn't bonded to that Li atom. 2 of the lowest paths were then tried in DFT. The record gives one that runs downhill from the gas if there is one, and otherwise the lowest, preferring those without side reactions. Each saddle has a negative curvature in DFT, and was followed down on both sides. A lower path, or another reaction altogether, may exist. Any barrier between the gas and the path's start wasn't searched for in DFT. Where a path's products lie above its saddle, it was ranked mostly by their energy in the potential. The potential also searched for deeper bound states, from about 30 starts in which the ligand had already passed.", "zero_point_terms": "They are harmonic, from the vibrations of 14 atoms at and around the reacting bonds, with all the others held.", "warnings": "The optimiser's points go through the program's interface for dynamics, which can warn of a trajectory's energy whenever the search jumps to an unrelated structure. A real change of electronic state at a given structure shows against its single point, and is then listed as a doubt."}, "known_errors": ["This sort missed our check against the temperatures at which chlorosilanes begin to exchange Cl for F on fluoride powders, which tests only an order. Over 14 cases, the path's highest point over the free reagent in r²SCAN+rVV10 put 16 of 22 like pairs (73%) in the measured order, where the mark was 75% and chance gives 50%. No other reagent or sort of surface was tested. Si(CH₃)₄, which doesn't react, lay above SiCl₄ on 5 of the 5 fluorides that have both values, where the mark was 5 of 6. No single step's measured barrier was found.", "A search with twice the effort and another seed led DFT to a highest saddle or a product over 0.1 eV lower in 8 of 28 repeated cases (by up to 1.19 eV), and to another sort of outcome in 3. On bare oxides alone, it found a lower one in 4 of 7. A finer k-mesh changed 14 cases' energies by 0.003 eV on average (0.4% of their mean size), and by at most 0.01.", "Molecules and crystals passed our check of the changes between like cases, against measured or tabulated enthalpies, which include the vibrations that these energies lack. r²SCAN+rVV10's mean errors, with their shares of the enthalpies' mean size, were 0.17 eV (5%) for 19 sublimations of halides, 0.10 eV (9%) for 13 gaseous dimers and adducts, 0.31 eV (33%) for 9 gas reactions that each exchange two to four F for Cl (half of it from InF₃ alone) and 0.33 eV (35%) for 4 reactions that form gaseous acetylacetonates. In the first two groups its values mostly lie above the enthalpies. On r²SCAN+rVV10's structures the four shares were 4, 8, 50 and 52% in HSE06-D3(BJ); 11, 10, 39 and 46% in rev-vdW-DF2; 43, 42, 41 and 53% in RPBE; 4, 5, 35 and 24% in ωB97M-V.", "Energies are electronic ones, extrapolated to no smearing, with no zero-point, thermal or entropy terms and no spin–orbit coupling. They hold for this slab and coverage, and the slab's size wasn't varied for this case."], "doubts": ["Some of these results are doubtful; see the notes after them."], "reacting_bonds": {"site_and_mechanism": "B goes to a bridging F of the same Li atom", "bonds_to_form": ["Cl154–Li52", "B151–F122"], "bonds_to_break": ["B151–Cl154"], "bonds_free_to_break_or_stay": ["F122–Li52"]}, "outcome": "Two saddles were found on the path. Off this path, a larger rise is the leaving molecule's desorption (with any later settling of the surface), after the exchange, from the most strongly bound state that a separate search found.", "values": [{"quantity": "barrier", "definition": "The energy of saddle 2 less that of intermediate 2. It's the path's largest rise from a minimum to a later saddle.", "eV": {"r²SCAN+rVV10": 0.54, "HSE06-D3(BJ)": 0.52, "rev-vdW-DF2": 0.48, "RPBE": 0.26, "ωB97M-V": 0.54}, "agreement": "The slab's 4 methods with dispersion span 0.06 eV, or 11% of r²SCAN+rVV10's value.", "zero_point_term_to_add_eV": {"r²SCAN+rVV10": 0.01}}, {"quantity": "saddle's energy from the gas", "definition": "The energy of saddle 2 less that of the reactants apart. It's negative where the saddle lies below the gas's level. Each method takes its own largest such value, among the sound states that it calculated, so in RPBE it's from the reactants apart to saddle 1.", "eV": {"r²SCAN+rVV10": -0.27, "HSE06-D3(BJ)": -0.5, "rev-vdW-DF2": -0.14, "RPBE": 0.42, "ωB97M-V": -0.28}, "agreement": "The slab's 4 methods with dispersion agree on the sign, and span 0.36 eV, or 133% of r²SCAN+rVV10's value. RPBE, without dispersion, has the opposite sign to r²SCAN+rVV10.", "zero_point_term_to_add_eV": {"r²SCAN+rVV10": 0.04}}, {"quantity": "reverse barrier", "definition": "The energy of saddle 1 less that of intermediate 2. It's the largest such rise on the way back from the path's end. Each method takes its own largest such value, among the sound states that it calculated, so in RPBE it's from the path's end to saddle 1.", "eV": {"r²SCAN+rVV10": 0.43, "HSE06-D3(BJ)": 0.49, "rev-vdW-DF2": 0.37, "RPBE": 0.39, "ωB97M-V": 0.45}, "agreement": "The slab's 4 methods with dispersion span 0.12 eV, or 28% of r²SCAN+rVV10's value.", "zero_point_term_to_add_eV": {"r²SCAN+rVV10": -0.03}}, {"quantity": "largest rise", "definition": "Each method's own largest rise from one state to a later one, between the reactants and the products, among the path's states that it calculated. In r²SCAN+rVV10 it's from intermediate 2 to saddle 2.", "eV": {"r²SCAN+rVV10": 0.54, "HSE06-D3(BJ)": 0.58, "rev-vdW-DF2": 0.48, "RPBE": 0.42, "ωB97M-V": 0.54}, "agreement": "The slab's 4 methods with dispersion span 0.10 eV, or 19% of r²SCAN+rVV10's value.", "zero_point_term_to_add_eV": {"r²SCAN+rVV10": 0.01}}, {"quantity": "adsorption energy", "definition": "The energy of intermediate 2 less that of the reactants apart. It's negative where the gas binds. That state is a chemically bound adduct, with B151–F122 formed. Only places near the reacting sites were searched.", "eV": {"r²SCAN+rVV10": -0.81, "HSE06-D3(BJ)": -1.02, "rev-vdW-DF2": -0.61, "RPBE": 0.08, "ωB97M-V": -0.82}, "agreement": "The slab's 4 methods with dispersion agree on the sign, and span 0.41 eV, or 51% of r²SCAN+rVV10's value. RPBE, without dispersion, has the opposite sign to r²SCAN+rVV10.", "zero_point_term_to_add_eV": {"r²SCAN+rVV10": 0.03}}, {"quantity": "reaction energy", "definition": "The energy of the products apart less that of the reactants apart. It's negative where the step releases energy. The surface after was relaxed from this path's end, and may not be in its lowest form.", "eV": {"r²SCAN+rVV10": -0.31, "HSE06-D3(BJ)": -0.44, "rev-vdW-DF2": -0.19, "RPBE": -0.09, "ωB97M-V": -0.36}, "agreement": "The slab's 4 methods with dispersion agree on the sign, and span 0.25 eV, or 81% of r²SCAN+rVV10's value. RPBE, without dispersion, has the same sign as r²SCAN+rVV10.", "zero_point_term_to_add_eV": {"r²SCAN+rVV10": 0.02}}, {"quantity": "reaction energy before anything leaves", "definition": "The energy of the path's end less that of the reactants apart.", "eV": {"r²SCAN+rVV10": -0.62, "HSE06-D3(BJ)": -0.82, "rev-vdW-DF2": -0.42, "RPBE": 0.04, "ωB97M-V": -0.66}, "agreement": "The slab's 4 methods with dispersion agree on the sign, and span 0.40 eV, or 65% of r²SCAN+rVV10's value. RPBE, without dispersion, has the opposite sign to r²SCAN+rVV10.", "zero_point_term_to_add_eV": {"r²SCAN+rVV10": 0.03}}, {"quantity": "desorption energy of what leaves", "definition": "The energy of the products apart less that of the path's end. It includes the surface's relaxation afterwards, and no barrier to it was searched for.", "eV": {"r²SCAN+rVV10": 0.31, "HSE06-D3(BJ)": 0.37, "rev-vdW-DF2": 0.23, "RPBE": -0.12, "ωB97M-V": 0.3}, "agreement": "The slab's 4 methods with dispersion agree on the sign, and span 0.14 eV, or 45% of r²SCAN+rVV10's value. RPBE, without dispersion, has the opposite sign to r²SCAN+rVV10.", "zero_point_term_to_add_eV": {"r²SCAN+rVV10": -0.01}}, {"quantity": "energy of the deepest bound state that a separate search found", "definition": "From the reactants apart. The potential proposed it, and DFT relaxed it. The way into it wasn't calculated. In it the exchange is done, and the molecule that is to leave is still adsorbed. It has the bonds Li52–Cl154 2.35, Li56–Cl153 2.67, Li58–Cl154 2.36, Li65–Cl152 2.67, Li66–F122 1.97, Li74–Cl154 2.34, Li75–Cl154 2.36, F122–B151 1.37, F131–B151 1.50, B151–Cl152 1.83 and B151–Cl153 1.83 Å.", "eV": {"r²SCAN+rVV10": -1.19, "HSE06-D3(BJ)": -1.44, "rev-vdW-DF2": -0.83, "RPBE": -0.06, "ωB97M-V": -1.2}, "agreement": "The slab's 4 methods with dispersion agree on the sign, and span 0.61 eV, or 51% of r²SCAN+rVV10's value. RPBE, without dispersion, has the same sign as r²SCAN+rVV10."}, {"quantity": "rise from that state", "definition": "The energy of the leaving gas and the surface after the step, less that state's. It is the leaving molecule's desorption (with any later settling of the surface), after the exchange, from the most strongly bound state that a separate search found. It matters only if the molecule reaches that state. The other values count from the path's own states.", "eV": {"r²SCAN+rVV10": 0.88, "HSE06-D3(BJ)": 0.99, "rev-vdW-DF2": 0.65, "RPBE": -0.03, "ωB97M-V": 0.84}, "agreement": "The slab's 4 methods with dispersion span 0.34 eV, or 39% of r²SCAN+rVV10's value."}], "rate_constants": {"about": "log₁₀ of rates in s⁻¹ over one saddle at one site, by harmonic transition-state theory. Each takes its method's energies, and r²SCAN+rVV10's quantum vibrations of the atoms that the zero-point terms cover, with those under 50 cm⁻¹ raised to that. The spread is that of the methods with dispersion. It isn't the whole error, since tunnelling, other paths, anharmonic motion and the other atoms' entropy are left out. None is given where a barrier is too low for the theory, or from a molecule that the method binds by under 3kT. They haven't been checked against measurements, and aren't rates of growth or etching.", "tables": [{"of": "From the gas over saddle 2. It's for a free site and an ideal gas at 1 Torr, and holds while adsorbed molecules mostly desorb again. None is given where they would mostly fill the site. In RPBE another of the path's rises is larger, so there the step can be slower than this.", "rates": [{"celsius": 150, "log10_per_second": {"r²SCAN+rVV10": 3.5, "HSE06-D3(BJ)": null, "rev-vdW-DF2": 1.8, "RPBE": -3.7, "ωB97M-V": 3.6}}, {"celsius": 250, "log10_per_second": {"r²SCAN+rVV10": 3.0, "HSE06-D3(BJ)": null, "rev-vdW-DF2": 1.7, "RPBE": -2.8, "ωB97M-V": 3.1}}, {"celsius": 350, "log10_per_second": {"r²SCAN+rVV10": 2.8, "HSE06-D3(BJ)": null, "rev-vdW-DF2": 1.7, "RPBE": -2.1, "ωB97M-V": 2.9}}]}, {"of": "From intermediate 2 over saddle 2. The molecule can desorb instead, so this doesn't rank gases by how readily they react.", "rates": [{"celsius": 150, "log10_per_second": {"r²SCAN+rVV10": 6.0, "HSE06-D3(BJ)": 6.2, "rev-vdW-DF2": 6.8, "RPBE": null, "ωB97M-V": 6.0}, "spread_in_decades": 0.8}, {"celsius": 250, "log10_per_second": {"r²SCAN+rVV10": 7.3, "HSE06-D3(BJ)": 7.4, "rev-vdW-DF2": 7.9, "RPBE": null, "ωB97M-V": 7.3}, "spread_in_decades": 0.6}, {"celsius": 350, "log10_per_second": {"r²SCAN+rVV10": 8.1, "HSE06-D3(BJ)": 8.3, "rev-vdW-DF2": 8.6, "RPBE": null, "ωB97M-V": 8.1}, "spread_in_decades": 0.5}]}, {"of": "Backwards from intermediate 2 over saddle 1. The molecule can desorb instead, so this doesn't rank gases by how readily they react.", "rates": [{"celsius": 150, "log10_per_second": {"r²SCAN+rVV10": 8.2, "HSE06-D3(BJ)": 7.4, "rev-vdW-DF2": 8.9, "RPBE": null, "ωB97M-V": 7.9}, "spread_in_decades": 1.5}, {"celsius": 250, "log10_per_second": {"r²SCAN+rVV10": 9.2, "HSE06-D3(BJ)": 8.5, "rev-vdW-DF2": 9.7, "RPBE": null, "ωB97M-V": 8.9}, "spread_in_decades": 1.2}, {"celsius": 350, "log10_per_second": {"r²SCAN+rVV10": 9.8, "HSE06-D3(BJ)": 9.3, "rev-vdW-DF2": 10.3, "RPBE": null, "ωB97M-V": 9.6}, "spread_in_decades": 1.0}]}]}, "notes": ["Where two minima follow each other on the path, the saddle between them wasn't located. They can differ in conformation or in bonding.", "The potential also found a route to the products apart with no saddle, whose top it puts at -0.4 eV, so the gas may be able to leave without crossing this one."], "states": {"about": "All of these are r²SCAN+rVV10's, unless a key names another method. An atom's number is its place in the cell, and a bonded neighbour is any atom within about 1.3 times the sum of the covalent radii, which at a saddle can be a mere contact. Energies count from the surface before the step, with any arriving gas far away. An imaginary wavenumber is from DFT's curvature along a direction that the optimiser's model gave, so its size is a lower limit. Stiff vibrations are the harmonic ones above 1300 cm⁻¹, of the atoms around the reacting bonds alone. A slab's gap and edges are those of the whole thin slab at its k-points, surface states and underside included, so they aren't the material's own. Where a molecule has no bound empty level, its LUMO is a state of its box. The dipole is the whole cell's, and is positive where its positive end is on top. A bond is called parted once it's over a fifth longer than at first, so its atoms can still be bonded neighbours.", "in_order": [{"state": "the surface before the step", "is": "a minimum", "lengths_Å": {"F122–Li52": 1.99}, "bonded_neighbours_Å": {"Li52": "F110 1.95, F129 1.99, F124 1.99, F122 1.99, F123 1.99", "F122": "Li75 1.98, Li58 1.99, Li52 1.99, Li74 1.99, Li50 2.00"}, "bader_charges_e": {"Li52": 0.92, "F122": -0.91}, "gap_eV": {"r²SCAN+rVV10": 7.77, "HSE06-D3(BJ)": 8.75}, "band_edges_from_the_vacuum_eV": {"r²SCAN+rVV10": {"highest_filled": -8.18, "lowest_empty": -0.41}, "HSE06-D3(BJ)": {"highest_filled": -9.27, "lowest_empty": -0.53}}, "dipole_e_Å": -0.02}, {"state": "the arriving gas", "is": "a molecule of BCl₃", "lengths_Å": {"B151–Cl154": 1.74}, "bonded_neighbours_Å": {"B151": "Cl152 1.74, Cl153 1.74, Cl154 1.74", "Cl154": "B151 1.74"}, "bader_charges_e": {"B151": 2.12, "Cl154": -0.71}, "homo_lumo_gap_eV": {"r²SCAN+rVV10": 5.6, "HSE06-D3(BJ)": 6.52}}, {"state": "the path's start", "is": "a minimum", "energy_eV": -0.42, "lengths_Å": {"Cl154–Li52": 2.79, "B151–F122": 2.75, "B151–Cl154": 1.74, "F122–Li52": 2.01}, "bonded_neighbours_Å": {"Li52": "F110 1.95, F123 1.97, F124 1.99, F129 1.99, F122 2.01, Cl154 2.79", "F122": "Li52 2.01, Li74 2.01, Li58 2.01, Li75 2.02, Li50 2.05", "B151": "Cl152 1.74, Cl153 1.74, Cl154 1.74", "Cl154": "B151 1.74, Li52 2.79"}, "bader_charges_e": {"Li52": 0.91, "F122": -0.91, "B151": 2.13, "Cl154": -0.71, "sum over the atoms from the gas": -0.01}, "gap_eV": {"r²SCAN+rVV10": 5.68, "HSE06-D3(BJ)": 6.63}, "dipole_e_Å": -0.02}, {"state": "saddle 1", "is": "a saddle", "energy_eV": -0.38, "lengths_Å": {"Cl154–Li52": 2.62, "B151–F122": 2.25, "B151–Cl154": 1.76, "F122–Li52": 2.04}, "angles_deg": {"B151–Cl154–Li52": 88, "F122–Li52–Cl154": 81, "Cl154–B151–F122": 99, "Li52–F122–B151": 92}, "imaginary_wavenumber_per_cm": 172, "bonded_neighbours_Å": {"Li52": "F123 1.95, F110 1.96, F124 2.00, F129 2.00, F122 2.04, Cl154 2.62", "F122": "Li52 2.04, Li74 2.05, Li58 2.05, Li75 2.08, Li50 2.30", "B151": "Cl152 1.76, Cl153 1.76, Cl154 1.76", "Cl154": "B151 1.76, Li52 2.62"}, "bader_charges_e": {"Li52": 0.91, "F122": -0.88, "B151": 2.13, "Cl154": -0.72}, "gap_eV": {"r²SCAN+rVV10": 6.03, "HSE06-D3(BJ)": 6.96}, "dipole_e_Å": -0.21, "other_bonds_since_the_reactants": "Li58–Cl152 and Li74–Cl153 formed"}, {"state": "intermediate 1", "is": "a minimum", "energy_eV": -0.81, "lengths_Å": {"Cl154–Li52": 2.49, "B151–F122": 1.49, "B151–Cl154": 1.84, "F122–Li52": 2.16}, "other_bonds_since_the_reactants": "Li58–Cl152 and Li74–Cl153 formed, and Li50–F122 parted"}, {"state": "intermediate 2", "is": "a minimum", "energy_eV": -0.81, "lengths_Å": {"Cl154–Li52": 2.78, "B151–F122": 1.49, "B151–Cl154": 1.83, "F122–Li52": 2.22}, "bonded_neighbours_Å": {"Li52": "F123 1.87, F124 1.99, F129 1.99, F110 2.05, F122 2.22, Cl154 2.78", "F122": "B151 1.49, Li74 2.15, Li52 2.22, Li75 2.23, Li58 2.36", "B151": "F122 1.49, Cl154 1.83, Cl152 1.83, Cl153 1.84", "Cl154": "B151 1.83, Li52 2.78"}, "bader_charges_e": {"Li52": 0.92, "F122": -0.9, "B151": 2.18, "Cl154": -0.74}, "gap_eV": {"r²SCAN+rVV10": 6.08, "HSE06-D3(BJ)": 6.62}, "dipole_e_Å": -0.72, "other_bonds_since_the_reactants": "Li74–Cl153 and Li75–Cl152 formed, and Li50–F122 parted"}, {"state": "saddle 2", "is": "a saddle", "energy_eV": -0.27, "lengths_Å": {"Cl154–Li52": 2.5, "B151–F122": 1.4, "B151–Cl154": 1.9, "F122–Li52": 3.8}, "angles_deg": {"B151–Cl154–Li52": 115, "F122–Li52–Cl154": 44, "Cl154–B151–F122": 105, "Li52–F122–B151": 76}, "imaginary_wavenumber_per_cm": 65, "bonded_neighbours_Å": {"Li52": "F123 1.83, F124 1.97, F129 2.03, F110 2.07, Cl154 2.50", "F122": "B151 1.40, Li75 1.87", "B151": "F122 1.40, Cl152 1.80, Cl153 1.87, Cl154 1.90", "Cl154": "B151 1.90, Li52 2.50"}, "bader_charges_e": {"Li52": 0.91, "F122": -0.89, "B151": 2.19, "Cl154": -0.75}, "gap_eV": {"r²SCAN+rVV10": 5.61, "HSE06-D3(BJ)": 6.14}, "dipole_e_Å": -1.06, "other_bonds_since_the_reactants": "Li74–Cl153 formed, and Li50–F122, Li58–F122 and Li74–F122 parted"}, {"state": "intermediate 3", "is": "a minimum", "energy_eV": -0.67, "lengths_Å": {"Cl154–Li52": 2.4, "B151–F122": 1.32, "B151–Cl154": 3.05, "F122–Li52": 5.6}, "other_bonds_since_the_reactants": "Li58–Cl154, Li74–Cl154 and Li75–Cl154 formed, and Li50–F122, Li58–F122, Li74–F122 and Li75–F122 parted"}, {"state": "the path's end", "is": "a minimum", "energy_eV": -0.62, "lengths_Å": {"Cl154–Li52": 2.37, "B151–F122": 1.32, "B151–Cl154": 2.91, "F122–Li52": 5.46}, "bonded_neighbours_Å": {"Li52": "F123 1.86, F110 1.98, F129 2.04, F124 2.04, Cl154 2.37", "F122": "B151 1.32, Li75 2.43", "B151": "F122 1.32, Cl152 1.74, Cl153 1.74", "Cl154": "Li52 2.37, Li58 2.38, Li74 2.38, Li75 2.41"}, "bader_charges_e": {"Li52": 0.91, "F122": -0.86, "B151": 2.27, "Cl154": -0.86}, "gap_eV": {"r²SCAN+rVV10": 6.18, "HSE06-D3(BJ)": 7.09}, "dipole_e_Å": -0.36, "other_bonds_since_the_reactants": "Li58–Cl154, Li74–Cl154 and Li75–Cl154 formed, and Li50–F122, Li58–F122, Li74–F122 and Li75–F122 parted"}, {"state": "the surface after the step", "is": "a minimum", "lengths_Å": {"Cl154–Li52": 2.37}, "bonded_neighbours_Å": {"Li52": "F123 1.88, F110 2.00, F124 2.04, F129 2.04, Cl154 2.37", "Cl154": "Li58 2.37, Li74 2.37, Li52 2.37, Li75 2.37"}, "bader_charges_e": {"Li52": 0.91, "Cl154": -0.88}, "gap_eV": {"r²SCAN+rVV10": 6.58, "HSE06-D3(BJ)": 7.13}, "band_edges_from_the_vacuum_eV": {"r²SCAN+rVV10": {"highest_filled": -7.43, "lowest_empty": -0.85}, "HSE06-D3(BJ)": {"highest_filled": -8.09, "lowest_empty": -0.96}}, "dipole_e_Å": -0.3, "other_bonds_since_the_reactants": "Li58–Cl154, Li74–Cl154 and Li75–Cl154 formed"}, {"state": "the leaving gas", "is": "a molecule of BCl₂F", "lengths_Å": {"B151–F122": 1.31}, "stiff_vibrations_per_cm": [1323], "bonded_neighbours_Å": {"F122": "B151 1.31", "B151": "F122 1.31, Cl152 1.74, Cl153 1.74"}, "bader_charges_e": {"F122": -0.84, "B151": 2.27}, "homo_lumo_gap_eV": {"r²SCAN+rVV10": 6.59, "HSE06-D3(BJ)": 7.53}}]}, "structures": {"about": "Positions in Å of the reacting groups and the atoms that hold them, with the vacuum along +z. The minima and saddles are r²SCAN+rVV10's. The slab is periodic in its plane, so two bonded atoms may be printed a cell apart.", "the path's start": "Li50 6.81 7.49 11.99; Li52 5.78 5.77 13.93; Li58 5.09 8.53 13.94; Li74 8.54 6.46 13.94; Li75 7.84 9.21 13.94; F110 5.79 5.79 11.98; F122 6.81 7.49 14.05; F123 4.76 4.08 13.98; F124 7.50 4.77 13.98; F129 4.08 6.82 13.98; B151 6.63 7.19 16.78; Cl152 5.79 8.71 16.88; Cl153 8.37 7.14 16.88; Cl154 5.73 5.70 16.72", "saddle 1": "Li50 6.81 7.49 11.95; Li52 5.76 5.74 13.95; Li58 5.07 8.54 13.98; Li74 8.56 6.45 13.98; Li75 7.86 9.24 13.96; F110 5.80 5.81 12.00; F122 6.80 7.47 14.24; F123 4.76 4.07 13.97; F124 7.51 4.76 13.96; F129 4.08 6.82 13.96; B151 6.68 7.27 16.48; Cl152 5.82 8.78 16.73; Cl153 8.42 7.22 16.73; Cl154 5.78 5.77 16.57", "saddle 2": "Li50 6.82 7.49 11.82; Li52 5.68 5.61 14.09; Li58 4.92 8.61 14.07; Li74 8.75 6.36 14.16; Li75 7.96 9.37 14.05; F110 5.81 5.83 12.04; F122 7.48 8.56 15.67; F123 4.74 4.05 13.98; F124 7.48 4.83 13.98; F129 4.07 6.83 13.92; B151 7.34 7.65 16.72; Cl152 7.23 8.49 18.32; Cl153 8.77 6.44 16.64; Cl154 5.73 6.72 16.33", "the path's end": "Li50 6.82 7.50 11.89; Li52 5.71 5.65 14.00; Li58 4.98 8.59 14.01; Li74 8.64 6.39 14.01; Li75 7.93 9.35 14.06; F110 5.81 5.81 12.03; F122 8.26 9.83 16.42; F123 4.75 4.05 13.99; F124 7.51 4.70 13.96; F129 4.02 6.79 13.96; B151 7.78 8.99 17.33; Cl152 6.22 9.33 18.03; Cl153 8.83 7.75 17.96; Cl154 6.80 7.47 15.06", "the deeper bound state": "Li52 5.75 5.66 14.03; Li56 3.91 2.31 14.07; Li58 4.99 8.59 14.03; Li65 0.21 4.52 14.05; Li66 0.90 1.58 14.01; Li74 8.62 6.42 14.02; Li75 7.94 9.31 14.04; F110 5.80 5.82 12.02; F122 1.14 1.92 15.94; F123 4.74 4.07 13.95; F124 7.51 4.70 13.95; F129 4.03 6.83 13.95; F131 2.03 3.42 14.47; B151 1.84 3.10 15.93; Cl152 0.88 4.48 16.64; Cl153 3.52 2.89 16.64; Cl154 6.82 7.49 15.04"}, "notes_on_the_results": {"doubts": ["At saddle 2 none of the step's own bonds is clearly forming or breaking: each is either well beyond a bond's length or little changed by the unstable mode, in which F122 moves most. So it's either a very loose saddle or that of another motion on the way, such as a group's turning. Values that rest on it are this path's, and a better path may lie lower."]}, "run_times": ["search for a molecule's low forms with the learned potential OrbMol-v2, 2 runs (4 atoms): 10 to 11 s each on 8 vCPUs (AMD EPYC).", "search for the step's paths with the learned potential PET-MAD and D3(BJ) (154 atoms): 5,197 s on 16 vCPUs (AMD EPYC).", "r²SCAN+rVV10 relaxation, with the learned potential PET-MAD choosing the steps, 7 runs (150 to 154 atoms): 24 to 186 s each on 16 vCPUs (AMD EPYC, Intel Xeon).", "r²SCAN+rVV10 single point, with a search for lower electronic states, 14 runs (150 to 154 atoms): 33 to 326 s each on 16 vCPUs (AMD EPYC, Intel Xeon, Intel Xeon 6975P-C).", "r²SCAN+rVV10 relaxation of a molecule in the DFT code, with the learned potential PET-MAD choosing the steps, 3 runs (4 atoms): 17 to 36 s each on 8 vCPUs (AMD EPYC, Intel Xeon).", "r²SCAN+rVV10 single point of a molecule in the DFT code, with a search for lower electronic states, 5 runs (4 atoms): 17 to 39 s each on 8 vCPUs (AMD EPYC, AMD EPYC 9755).", "r²SCAN+rVV10 search for saddles and their ends in the DFT code, with the learned potential PET-MAD choosing the steps (154 atoms): 2,995 s on 16 vCPUs (AMD EPYC).", "rev-vdW-DF2 single point of a molecule in the DFT code, with a search for lower electronic states, 4 runs (4 atoms): 12 to 36 s each on 8 vCPUs (AMD EPYC).", "RPBE single point of a molecule in the DFT code, with a search for lower electronic states, 4 runs (4 atoms): 7 to 18 s each on 8 vCPUs (AMD EPYC).", "HSE06-D3(BJ) single point of a molecule in the DFT code, with a search for lower electronic states, 4 runs (4 atoms): 13 to 36 s each on 8 vCPUs (AMD EPYC).", "ωB97M-V single point of a molecule in the DFT code, with a search for lower electronic states, 4 runs (4 atoms): 33 to 93 s each on 8 vCPUs (AMD EPYC).", "rev-vdW-DF2 single point, with a search for lower electronic states, 4 runs (150 to 154 atoms): 28 to 63 s each on 16 vCPUs (AMD EPYC, Intel Xeon).", "RPBE single point, with a search for lower electronic states, 4 runs (150 to 154 atoms): 17 to 54 s each on 16 vCPUs (AMD EPYC, Intel Xeon, Intel Xeon 6975P-C).", "HSE06-D3(BJ) single point, with a search for lower electronic states, 2 runs (150 to 154 atoms): 15 to 19 s each on one H100.", "ωB97M-V single point, with a search for lower electronic states, 2 runs (150 to 154 atoms): 19 to 23 s each on one H100.", "rev-vdW-DF2 single points on 6 structures in the DFT code, with a search for lower electronic states (154 atoms): 344 s on 16 vCPUs (AMD EPYC).", "RPBE single points on 6 structures in the DFT code, with a search for lower electronic states (154 atoms): 224 s on 16 vCPUs (AMD EPYC 9755).", "HSE06-D3(BJ) single points on 6 structures in the DFT code, with a search for lower electronic states (154 atoms): 76 s on one H100.", "ωB97M-V single points on 6 structures in the DFT code, with a search for lower electronic states (154 atoms): 159 s on one H100.", "r²SCAN+rVV10 force constants by finite differences in the DFT code, 7 runs (150 to 154 atoms): 679 to 1,134 s each on 16 vCPUs (AMD EPYC 9755, Intel Xeon 6975P-C).", "r²SCAN+rVV10 force constants by finite differences in the DFT code, 2 runs (4 atoms): 57 to 60 s each on 8 vCPUs (AMD EPYC).", "search for bound states with the learned potential PET-MAD and D3(BJ) (154 atoms): 353 s on 16 vCPUs (AMD EPYC).", "HSE06-D3(BJ) single point, with a search for lower electronic states (150 atoms): 21 s on one H200.", "ωB97M-V single point, with a search for lower electronic states (150 atoms): 25 s on one H200.", "search for low forms with the learned potential PET-MAD and D3(BJ) (150 atoms): 1,852 s on 16 vCPUs (AMD EPYC).", "HSE06-D3(BJ) single point, with a search for lower electronic states (150 atoms): 218 s on 16 vCPUs (AMD EPYC).", "ωB97M-V single point, with a search for lower electronic states (150 atoms): 741 s on 16 vCPUs (AMD EPYC).", "r²SCAN+rVV10 relaxation of a molecule in the DFT code, with the learned potential OrbMol-v2 choosing the steps, 2 runs (4 atoms): 14 to 22 s each on 16 vCPUs (AMD EPYC)."]}